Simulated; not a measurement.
{"formula": "Cu3PSe4", "space_group": "Pmn2_1", "property": "point defect", "of": {"defect": "Cu vacancy", "site": ["Cu", "2a", 0, 0.1539, 0]}, "method": {"name": "r²SCAN supercell at one k-point, searched from several starting structures in PBEsol, corrected for its size, and set against HSE06's band edges", "program": "VASP 6.6.1, with our DFT code for the band edges and the permittivity, and pydefect 0.10.1 for the correction", "known_error": "This sort of defect wasn't checked systematically, but donors' levels deeper than 0.1 eV were 0.4 eV from measured ones on average, and anion vacancies' 0.6 eV; formation energies were 0.5 eV off for Schottky and Frenkel pairs, nearly all in halides, and a like calculation of neutral oxygen vacancies was 0.8 eV off."}, "notes": ["The remaining notes are on the crystal's structure and ground state.", "r²SCAN puts Cu's and Ag's filled d levels too high, so such a compound's gap is typically 0.6 to 1.1 eV too narrow, and can close."], "structure": {"cell": {"a": 7.675, "b": 6.668, "c": 6.377}, "sites": [["Cu", "2a", 0, 0.1539, 0], ["Cu", "4b", 0.2465, 0.3242, 0.4897], ["P", "2a", 0, 0.8275, 0.4989], ["Se", "2a", 0, 0.1453, 0.623], ["Se", "2a", 0, 0.8214, 0.1423], ["Se", "4b", 0.2427, 0.6639, 0.6168]], "relaxed_in": "r²SCAN", "starting_structure": "a measured one from the Crystallography Open Database"}, "values": {"host_band_gap_eV": 1.06, "stable_charges": [0, -1], "transition_levels": [{"charges": "0/-1", "above_valence_band_eV": 0.04, "below_conduction_band_eV": 1.02, "kind": "shallow acceptor"}], "formation_energy_with_fermi_level_at_valence_band_top_eV": {"0": 0.13, "-1": 0.17}, "formation_energy_with_fermi_level_in_mid_gap_eV": -0.37, "growth_for_these_energies": {"favours_the_defect": "most", "chemical_potentials_from_elements_at_0_K_eV": {"Cu": -0.41}, "in_equilibrium_with": ["solid Cu₂PSe₄ from OQMD"]}, "opposite_growth": {"chemical_potentials_from_elements_at_0_K_eV": {"Cu": -0.15}, "in_equilibrium_with": ["solid CuSe from our own calculations", "solid CuP₂ from the Materials Project"], "adds_to_formation_energy_eV": 0.26}}, "ground_state": {"method": "r²SCAN", "program": "our DFT code", "energy_above_hull_meV_per_atom": 0, "magnetic_order": "none"}, "notes_on_the_results": {"notes": ["Charges from +1 to −1 were calculated, in a supercell of 64 atoms whose images lie 12.0 Å apart. There, at one mean-value k-point, away from Γ, VASP relaxed seven defect structures with PBEsol, and then, with r²SCAN, the best at each charge that the defect held. A relaxation stops, often at its first step in the second functional, once it is predicted to gain under 4 meV more in the first or 8 meV in the second, and that gain is counted. One that runs out of steps may have up to 50 meV left. The size correction (after Kumagai and Oba) uses a static permittivity of 12.3 to 13.1 by axis, from our DFT code's perturbation theory with r²SCAN. That functional gives this crystal a direct gap of only 0.34 eV, so the permittivity is a rough one, from a coarse k-mesh that avoids the points of high symmetry. Of two sites it is on the one that is lowest at a charge of −1, by 0.03 eV in PBEsol. Its other charges were started only there, and on another site its levels may differ.", "Aligned by the mean electrostatic potential, HSE06's valence-band top lies 0.53 eV below r²SCAN's, and its conduction-band bottom 0.20 eV above r²SCAN's, whose gap is 0.34 eV with the supercell's settings. Unless it is said below, a deep level stays put while those edges move, so its depth changes by that edge's shift.", "The level (0/−1) is shallow: no deeper state of its hole was found by a search that began in PBEsol, and a hydrogen-like model with a calculated band mass of 0.44 free-electron masses binds it by roughly 0.038 eV.", "At a charge of −1, its 4 nearest Se (at first 2.40 to 2.44 Å away) move about 0.05 Å inwards.", "With the Fermi level less than 0.90 eV below the conduction-band bottom its energy is below zero, so it would form until it had pushed the Fermi level back."]}, "run_times": {"this_property": ["Our DFT code, r²SCAN single point (16 atoms, 36 k-points): 10 s on 4 vCPUs (AMD EPYC).", "Our DFT code, HSE06 single point with band energies (16 atoms, 54 k-points, bands at 3 k-points): 4.8 min on 16 vCPUs (AMD EPYC).", "Our DFT code, r²SCAN single point with band energies (16 atoms, 64 k-points, bands at 4 k-points): 28 s on 4 vCPUs (AMD EPYC).", "Our DFT code, r²SCAN DFPT permittivity and Born charges with their ground state (16 atoms, 36 k-points): 5.7 min on 16 vCPUs (AMD EPYC).", "Our DFT code, r²SCAN DFPT Γ-point phonons with their ground state (16 atoms, 36 k-points): 51 min on 16 vCPUs (AMD EPYC).", "pydefect, finite-size charge corrections, 6 runs: 2 s each on 4 vCPUs (Intel Xeon), summing to 12 s.", "Its runs, timed or not, include those on the perfect crystal, and any on an element, but not those behind its hull of competing phases."]}}